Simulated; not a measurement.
{"fragment": "CH3CH2O", "formula": "C2H5O", "covered_by": "CH2CHCH2*, 3 in the cell, or 2.9 a nm²", "face": "Ir(111)", "about": "Part of a network of reactions for the thermal atomic layer deposition of Ir on itself. The slab was cut from the crystal at rev-vdW-DF2's lattice (a = 3.859 Å), and is 11.1 Å thick, with its lowest 67% of atoms held. In rev-vdW-DF2's tests of this slab with Cl, CO and an adatom, a finer k-mesh than the energies' moved an energy of adsorption by up to 0.02 eV (1.0%), a wider cell (where the site was the same) by 0.05 eV (2.3%), and more held layers by 0.06 eV (2.9%), where the percentages are of those energies' mean size.", "method": "Plane-wave PAW DFT in our DFT code. rev-vdW-DF2 made the structures and vibrations, from starts that learned potentials proposed, and r²SCAN+rVV10, optB88-vdW and RPBE are single points on those structures. optB88-vdW is close kin to rev-vdW-DF2, so their agreement shows little. RPBE has no dispersion, so it binds large fragments too weakly, to the slab and to each other. A star marks what is adsorbed. Energies are electronic, with no zero-point energy unless they say so. PET-MAD ran with D3 dispersion. The slab is Ir96, with its lowest 64 atoms held, in a cell of 1.03 nm² by 30 Å, with a dipole correction. Its k-mesh is 2×2 shifted for structures and 3×3 shifted for energies, which are extrapolated from a Gaussian smearing of 0.2 eV. Each energy had a search for lower electronic states. rev-vdW-DF2's also tested for a magnet, and the other methods have spin only where it found one. In a bond or a structure the slab's atoms are marked (s) and the layer's (l), and z is from the slab's highest atom under the layer alone. Atoms count as bonded within 1.22 times the sum of their covalent radii plus 0.1 Å, and hollows of different stacking aren't told apart. Wavenumbers are with the slab held still, so by the reduced mass the stretch of a bond to one of its atoms is too low, by up to about half where that atom is much the lighter. The layer is held still too, so the stretch of a heavy atom's bond to one of its light atoms can be several times too low. The layer's copies are spectators, and whatever the equation names is added to them. Every structure has that same count, which stay whole on the slab but are arranged anew, and its energy is taken against the layer alone, as its own search arranged it, which needn't be the lowest way. What is added can squeeze the spectators into the rest of a small cell, which can cost more than on a wide face at this coverage. Only a metal atom that is added, bare or in a complex, may bond to spectators, and not if one of its ligands is their like. Any other bond to one counts as another species, and so as another step. Whether such a layer would form, or last at a process's temperature, isn't tested here.", "the_layer_alone_in_rev-vdW-DF2": {"copies_by_their_bonds": {"C to 1 Ir (×3)": 3}}, "known_errors": ["Against 9 binding energies of H, O and small molecules on Ru, Rh and Ir, derived from measurements, the mean absolute error was 0.33 eV (29% of the mean size) in rev-vdW-DF2, 0.49 (43%) in r²SCAN+rVV10, 0.33 (29%) in optB88-vdW and 0.29 (25%) in RPBE. In rev-vdW-DF2, all of them were too strong. RPBE's error is mostly that of NH₃ and two alkanes, which it binds too weakly or not at all. In rev-vdW-DF2, 7 differences between them of over 0.2 eV (0.61 on average) were 25% off, and 100% had the right sign. So rev-vdW-DF2 missed our pass mark (0.2 eV and 25%, with differences under 50% off and 85% right in sign). Trends between faces are barely tested. No measured case had a halogen, a precursor or a large ligand, or was on Mo or a compound.", "That check is of clean faces. Among spectators only two values were checked, water's binding among O on Ru and CO's barrier to burning among O on Rh (with 0.44 of a layer, against the measured 0.5), and the mean absolute error was 0.18 eV (20% of the mean size) in rev-vdW-DF2, 0.33 (37%) in r²SCAN+rVV10, 0.18 (21%) in optB88-vdW and 0.27 (30%) in RPBE. These are too few for a pass.", "A lower arrangement may exist. A fragment that is no step's reactant has seldom had such a start.", "Of 161 random states and tops on covered faces, a search twice as long from another seed found one lower by over 0.1 eV for 29 (18%), by 1.12 eV at most, and only a higher one for 25. It found one for 1 of the 2 that had none.", "In 14 random cases with no spin in the narrower cells, VASP's r²SCAN+rVV10 gave the saddles' heights over their two ends within 0.008 eV of this program's on average (1.0% of their mean size), and 0.04 eV at worst."], "search": "The learned potential PET-MAD relaxed 72 starts, and then 32 changes to the lowest. Some were set aside, as it bonded to a spectator (10 starts); a spectator broke up (2 starts); it broke up (1 start). Another learned potential relaxed the lowest again. DFT relaxed 5 of the proposed structures.", "reaction": "2 CH4(g) + H2O(g) → CH3CH2O* + 2.5 H2(g)", "its_energy_eV": {"covered": {"rev-vdW-DF2": 1.57, "r²SCAN+rVV10": 1.71, "optB88-vdW": 1.56, "RPBE": 3.23, "range": "1.67 eV, 83% of their mean size (0.15 eV without RPBE)", "signs": "agree"}, "clean": {"rev-vdW-DF2": 1.48, "r²SCAN+rVV10": 1.48, "optB88-vdW": 1.4, "RPBE": 2.64}}, "rise_from_the_clean_face_eV": {"rev-vdW-DF2": 0.09, "r²SCAN+rVV10": 0.22, "optB88-vdW": 0.16, "RPBE": 0.6, "range": "0.51 eV, 191% of their mean size (0.13 eV without RPBE)", "signs": "agree"}, "in_rev-vdW-DF2": {"bonded": "O to 1 Ir", "bonded_on_the_clean_face": "O to 3 Ir", "bonds_to_the_slab_Å": {"O8–Ir(s)": [2.0]}, "own_bonds_Å": {"C1–H2": 1.1, "C1–H3": 1.1, "C1–H4": 1.1, "C1–C5": 1.52, "C5–H6": 1.13, "C5–H7": 1.13, "C5–O8": 1.4}, "bader_charge_e": -0.42, "bader_charges_e": {"C1": 0.03, "H2": 0.0, "H3": 0.0, "H4": 0.0, "C5": 0.52, "H6": -0.01, "H7": -0.01, "O8": -0.96}, "work_function_eV": {"the_layer_alone": 4.14, "with_it": 4.43}, "wavenumbers_cm-1": "69 75 168 210 233 274 277 566 801 887 1009 1078 1099 1212 1284 1345 1380 1424 1441 2634 2654 2942 3010 3014", "to_the_nearest_spectators_Å": ["O8–H(l) 2.34", "O8–H(l) 2.34", "H7–H(l) 2.93"], "structure_Å": "C1 0.00 0.00 4.02; H2 0.04 1.05 4.35; H3 -0.85 -0.49 4.52; H4 0.93 -0.49 4.34; C5 -0.16 -0.09 2.52; H6 -1.14 0.37 2.19; H7 -0.25 -1.16 2.19; O8 0.91 0.54 1.87; Ir(s) 0.94 0.56 -0.13; H(l) 2.04 2.51 2.39; H(l) 3.19 0.52 2.39; H(l) -0.45 -4.09 2.20"}, "run_times": ["a search for a fragment's layers with the learned potential PET-MAD (152 atoms): 3,305 s on 16 vCPUs (AMD EPYC).", "anneals by molecular dynamics, and relaxations with a learned potential, and not DFT (120 atoms): 92 s on one shared H100.", "relaxations with a learned potential, and not DFT, 2 runs (120 to 128 atoms): 1 to 2 s each on one shared H100.", "rev-vdW-DF2 relaxation of a slab in our DFT code, 10 runs (120 to 128 atoms): 120 to 476 s each on 16 vCPUs (AMD EPYC, Intel Xeon).", "rev-vdW-DF2 single point on a slab in our DFT code, with a search for lower electronic states, 4 runs (120 to 128 atoms): 51 to 1,073 s each on 16 vCPUs (AMD EPYC, Intel Xeon).", "a search for a fragment's poses with the learned potential PET-MAD (104 atoms): 699 s on 16 vCPUs (AMD EPYC).", "a search for a fragment's poses among spectators with the learned potential PET-MAD (128 atoms): 581 s on 16 vCPUs (AMD EPYC).", "r²SCAN+rVV10 single point on a slab in our DFT code, with a search for lower electronic states, 2 runs (120 to 128 atoms): 239 to 266 s each on 16 vCPUs (AMD EPYC).", "optB88-vdW single point on a slab in our DFT code, with a search for lower electronic states, 2 runs (120 to 128 atoms): 108 to 191 s each on 16 vCPUs (AMD EPYC, Intel Xeon).", "RPBE single point on a slab in our DFT code, with a search for lower electronic states, 2 runs (120 to 128 atoms): 60 to 89 s each on 16 vCPUs (AMD EPYC).", "rev-vdW-DF2 force constants of an adsorbate by finite differences in our DFT code, 2 runs (128 atoms): 762 to 1,012 s each on 16 vCPUs (AMD EPYC, Intel Xeon)."]}